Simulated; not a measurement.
{"defect": "interstitial O", "place": "1.4 Å into the amorphous In₂O₃ from interface 1, amorphous In₂O₃ under amorphous HfO₂", "stack": "amorphous HfO₂ on amorphous In₂O₃", "series": ["interstitial O in a stack of amorphous HfO₂ on amorphous In₂O₃, by its depth at interface 1, amorphous In₂O₃ under amorphous HfO₂"], "model": "The clean cell has 250 atoms and is 11.0 × 11.0 Å in the plane. It repeats 14 Å of amorphous In₂O₃ and 12 Å of amorphous HfO₂, with no vacuum. The periodic stack has 14 Å of amorphous In₂O₃ and 12 Å of amorphous HfO₂, with two abrupt interfaces and no hydrogen. Both glasses were melted and quenched together, with walls to keep their cations from mixing, on the learned potential NEP89, and then annealed on the learned potential PET-MAD, while a restraint kept the layers from polarising along the normal. This one was chosen from 8 that r²SCAN relaxed, by their energies, gaps, built-in fields and odd coordinations. r²SCAN aged it by keeping whichever of 420 local disturbances lowered it without ordering the glass further, and relaxed its atoms and its period at a fixed area. It is one model of many possible local structures.", "method": "Plane-wave PAW DFT in our DFT code, with waves that fade out about a cutoff of 510 eV and end at 561, the one k-point (¼, ¼, ¼) and 0.01 eV of Gaussian smearing. The meta-GGA r²SCAN and the screened hybrid HSE06 each relaxed all the atoms, at a fixed lattice. The learned potential PET-MAD, which knows no charge, relaxed 76 starts near this site and proposed 32 forms. Rough neutral single points, and then the relaxed states' orbitals, suggested which charges could be stable with the Fermi level between about -0.3 and 3.6 eV on HSE06's scale below. No charge past ±4 was tried, nor past ±2 in a cell that differs from the clean one only by an O atom or an added H. r²SCAN relaxed the likeliest forms, and some that were built by rule, with the charge +2, +1, 0, −1 or −2. In each charge that it held, it also relaxed any new form among the lowest two that another learned potential found from those forms and 32 or more distortions. That search had two rounds, whose starts and forms are counted together, repeats included. The second had more and other distortions, and handed up to twice as many forms to r²SCAN. HSE06 relaxed the lowest of them and further starts, with the charge +2, +1, 0, −1 or −2. Each charge's lowest state was then solved again, in every functional, with a free spin and a search for lower electronic states. A charge counts only if it stays at the defect. Its periodic images are removed by this study's own solution of Komsa and Pasquarello's model, with a Gaussian charge and a fitted dipole between layers of calculated permittivity, lined up at the far atoms. As a check, HSE06 relaxed each state again in a cell of twice the area, without that search. A layer's band edges are calculated apart, in the same functional on a k-mesh, and lined up by the potential at its inner atoms. They are the bulk material's, and lack a thin layer's confinement, though a monolayer's are those of the lone sheet. A crystal's have r²SCAN's shift from spin–orbit coupling, which nothing else has, and a glass's lie in the tails of its bands. No energy has vibrations or temperature.", "known_errors": "Against 10 measured levels of dangling bonds at Si and SiC under SiO₂, HSE06 was 0.58 eV off on average (28% of the gap). That failed our check, as it did no better between like cases than predicting no change. On Si its +1/0 levels were on average 0.31 eV too low (28%), and its 0/−1 levels 0.13 eV too high (12%). On SiC those of a C adatom over a second-layer C, which may not be the measured centre, were 2.01 eV too high (62%). Against 46 measured levels of main-group defects in bulk crystals, placed in the middle of such stacks' channels, HSE06 gave a value for 43, and was 0.13 eV off on average (7% of the gap). That missed our marks, but beat predicting no change between like cases. Against 24 measured levels of transition metals placed likewise, HSE06 was 0.18 eV off on average (13% of the gap). That passed our check. Against 9 measured levels in insulators, which are less surely assigned, HSE06 gave a value for 7, and was 0.54 eV off on average (8% of the insulator's calculated gap), mostly too low. That missed our marks, but beat predicting no change between like cases. Against 36 measured valence offsets at insulators, HSE06 was 0.73 eV off on average (36% of their size), mostly too low. That missed our marks, but beat predicting no change between like cases. HSE06's isotropic hyperfine couplings were a median of 22% from 9 measured ones. That missed our marks, but beat predicting no change between like cases. A 4×4 k-mesh moved r²SCAN's formation energies of seven defects by up to 0.03 eV (about 1%) in a stack on Si that is 12 Å wide, and a Si vacancy's by 0.18 eV (about 5%) in one of 11 Å. The search for forms had one round unless the method says two, and it can miss a lower one, above all in a glass. After one round, a harder search put some charge over 0.1 eV lower in r²SCAN in 18 of 70 random defects, by 0.55 eV on average (19% of those formation energies) and up to 1.3. After two, a third round did so in 8 of 50 others, by 0.47 eV on average (23% of those formation energies) and up to 1.0. A state with fewer than two unpaired electrons had our DFT code's light search for lower electronic states, and its standard one lowered none of 180 such states. In 139 defects, VASP's r²SCAN levels on the same structures differed by 0.02 eV on average (0.8% of the first layer's HSE06 gap).", "notes": ["In HSE06 these atoms have left their sites in the clean stack, by up to 3.0 Å: in charge +2, O61. The energies and levels of such a charge include that rearrangement.", "In HSE06's charge +2 the added atom has pushed one of the stack's own over 2 Å away. The place given is the added atom's, and the trap may lie several Å from it.", "A cell of twice the area moves HSE06's energy of charge −1 by +0.21 eV, so the values aren't converged to better than that.", "In a cell of twice the area, charge −1 relaxed to other bonds, which is part of its change there.", "In HSE06's charge +2 and −2 the atoms that have moved or rebonded reach nearly or right across the cell, so that form may need its own periodic images. ", "A level within about 1 eV of an edge of amorphous In₂O₃ may be that of a carrier which the glass traps by itself, beside the defect.", "In charge +2 it lies 2.5 Å into the amorphous In₂O₃ from interface 1, amorphous In₂O₃ under amorphous HfO₂.", "In charge +1 it lies 0.4 Å into the amorphous In₂O₃ from interface 1, amorphous In₂O₃ under amorphous HfO₂.", "At a level outside the gap of amorphous In₂O₃, one of the two charges would in time give its carrier to those bands. It stays at the defect here, since this thin cell's gap is wider or its own atoms hold it."], "conventions": "Edges, levels and orbitals count from each functional's own valence edge of amorphous In₂O₃, where that layer comes nearest to the defect. A formation energy has the Fermi level there, and exchanges atoms with O₂ molecules. Atoms keep their numbers in the clean stack. The near atoms' places count from the defect's centre, with z across the layers. Each is at its periodic image nearest that, so a bond may cross the cell's edge. An IAO charge is an atom's charge in our DFT code's intrinsic atomic orbitals. A distortion includes any shift of whole layers against each other, which so small a cell can exaggerate.", "band_edges_eV": {"HSE06": {"amorphous In₂O₃": {"valence": 0.0, "conduction": 2.04}, "amorphous HfO₂": {"valence": -0.27, "conduction": 5.28}}, "HISS": {"amorphous In₂O₃": {"valence": 0.0, "conduction": 2.96}, "amorphous HfO₂": {"valence": -0.3, "conduction": 6.06}}, "TASK": {"amorphous In₂O₃": {"valence": 0.0, "conduction": 2.02}, "amorphous HfO₂": {"valence": -0.28, "conduction": 5.04}}, "r²SCAN": {"amorphous In₂O₃": {"valence": 0.0, "conduction": 1.12}, "amorphous HfO₂": {"valence": -0.27, "conduction": 4.17}}}, "lowest held charges as the Fermi level rises through the gap of amorphous In₂O₃": {"HSE06": ["+2", "0", "−2"], "HISS": ["+2", "0", "−2"], "TASK": ["+2", "+1", "0", "−2"], "r²SCAN": ["+2", "0", "−2"]}, "charge_transition_levels": [{"charges": "+2/+1", "eV": {"HSE06": 1.68, "HISS": 2.47, "TASK": 0.1, "r²SCAN": 0.5}, "against amorphous In₂O₃": {"in the gap": ["HSE06", "HISS", "TASK", "r²SCAN"]}, "in_HSE06": {"both_charges_can_be_the_lowest": false, "mass_weighted_distortion_angstrom_root_u": 22.8, "note": "The two charges differ in their bonds, so the distortion and any relaxation energy include that rebonding, which may have a barrier.", "from the edges of amorphous In₂O₃, eV": {"over_valence": 1.68, "under_conduction": 0.35}, "from the edges of amorphous HfO₂, eV": {"over_valence": 1.96, "under_conduction": 3.6}}}, {"charges": "+2/0", "eV": {"HSE06": 1.31, "HISS": 1.94, "TASK": 0.12, "r²SCAN": 0.32}, "against amorphous In₂O₃": {"in the gap": ["HSE06", "HISS", "TASK", "r²SCAN"]}, "in_HSE06": {"both_charges_can_be_the_lowest": true, "mass_weighted_distortion_angstrom_root_u": 34.6, "note": "The two charges differ in their bonds, so the distortion and any relaxation energy include that rebonding, which may have a barrier.", "from the edges of amorphous In₂O₃, eV": {"over_valence": 1.31, "under_conduction": 0.73}, "from the edges of amorphous HfO₂, eV": {"over_valence": 1.58, "under_conduction": 3.97}}}, {"charges": "+1/0", "eV": {"HSE06": 0.93, "HISS": 1.41, "TASK": 0.15, "r²SCAN": 0.15}, "against amorphous In₂O₃": {"in the gap": ["HSE06", "HISS", "TASK", "r²SCAN"]}, "in_HSE06": {"both_charges_can_be_the_lowest": false, "mass_weighted_distortion_angstrom_root_u": 25.0, "note": "The two charges differ in their bonds, so the distortion and any relaxation energy include that rebonding, which may have a barrier.", "from the edges of amorphous In₂O₃, eV": {"over_valence": 0.93, "under_conduction": 1.11}, "from the edges of amorphous HfO₂, eV": {"over_valence": 1.2, "under_conduction": 4.35}, "at the fixed atoms of charge +1": {"vertical_level_eV": 2.74, "relaxation_energy_eV": 1.81}, "eV in a cell of twice the area": 1.0}}, {"charges": "0/−1", "eV": {"HSE06": 2.35, "HISS": 2.88, "TASK": 1.32, "r²SCAN": 1.23}, "against amorphous In₂O₃": {"over the conduction edge": ["HSE06", "r²SCAN"], "in the gap": ["HISS", "TASK"]}, "in_HSE06": {"both_charges_can_be_the_lowest": false, "mass_weighted_distortion_angstrom_root_u": 21.9, "note": "The two charges differ in their bonds, so the distortion and any relaxation energy include that rebonding, which may have a barrier.", "from the edges of amorphous In₂O₃, eV": {"over_valence": 2.35, "under_conduction": -0.32}, "from the edges of amorphous HfO₂, eV": {"over_valence": 2.63, "under_conduction": 2.93}, "at the fixed atoms of charge −1": {"vertical_level_eV": 0.05, "relaxation_energy_eV": 2.3}, "eV in a cell of twice the area": 2.57}}, {"charges": "0/−2", "eV": {"HSE06": 1.75, "HISS": 2.25, "TASK": 0.88, "r²SCAN": 0.87}, "against amorphous In₂O₃": {"in the gap": ["HSE06", "HISS", "TASK", "r²SCAN"]}, "in_HSE06": {"both_charges_can_be_the_lowest": true, "mass_weighted_distortion_angstrom_root_u": 21.8, "note": "The two charges differ in their bonds, so the distortion and any relaxation energy include that rebonding, which may have a barrier.", "from the edges of amorphous In₂O₃, eV": {"over_valence": 1.75, "under_conduction": 0.29}, "from the edges of amorphous HfO₂, eV": {"over_valence": 2.02, "under_conduction": 3.53}}}, {"charges": "−1/−2", "eV": {"HSE06": 1.15, "HISS": 1.62, "TASK": 0.43, "r²SCAN": 0.52}, "against amorphous In₂O₃": {"in the gap": ["HSE06", "HISS", "TASK", "r²SCAN"]}, "in_HSE06": {"both_charges_can_be_the_lowest": false, "mass_weighted_distortion_angstrom_root_u": 4.6, "from the edges of amorphous In₂O₃, eV": {"over_valence": 1.15, "under_conduction": 0.89}, "from the edges of amorphous HfO₂, eV": {"over_valence": 1.42, "under_conduction": 4.13}, "at the fixed atoms of charge −1": {"vertical_level_eV": 2.45, "relaxation_energy_eV": 1.31}, "at the fixed atoms of charge −2": {"vertical_level_eV": 0.18, "relaxation_energy_eV": 0.97}}}], "U = E(q+1) + E(q−1) − 2E(q), in eV, by q": {"+1": {"HSE06": -0.76, "HISS": -1.06, "TASK": 0.05, "r²SCAN": -0.35}, "0": {"HSE06": 1.42, "HISS": 1.47, "TASK": 1.18, "r²SCAN": 1.08}, "−1": {"HSE06": -1.21, "HISS": -1.26, "TASK": -0.89, "r²SCAN": -0.71}}, "charge_states": [{"charge": "+2", "formation_energy_eV": {"HSE06": -1.84, "HISS": -3.24}, "in_HSE06": {"net_spin_moment_mu_B": 0, "atoms": [{"atom": "O251", "bonds_angstrom": {"O107": 1.424, "In12": 2.176, "In5": 2.284}, "bond_angles_degrees": [97.2, 114.7, 146.2], "iao_charge": -0.42}, {"atom": "In2", "bonds_angstrom": {"O223": 2.086, "O67": 2.095, "O54": 2.105, "O216": 2.239, "O73": 2.27, "O122": 2.403}, "iao_charge": 1.27, "iao_charge_in_the_clean_stack": 1.25}, {"atom": "O79", "bonds_angstrom": {"In8": 2.088, "In48": 2.108, "In4": 2.124}, "bond_angles_degrees": [97.2, 103.1, 129.1], "iao_charge": -0.82, "iao_charge_in_the_clean_stack": -0.79}, {"atom": "In5", "bonds_angstrom": {"O173": 1.996, "O202": 2.026, "O239": 2.169, "O128": 2.176, "O251": 2.284}, "iao_charge": 1.24, "iao_charge_in_the_clean_stack": 1.2}, {"atom": "O61", "bonds_angstrom": {"O107": 1.406, "In12": 2.248, "Hf139": 2.276}, "bond_angles_degrees": [94.6, 101.2, 131.0], "iao_charge": -0.41, "iao_charge_in_the_clean_stack": -0.83}, {"atom": "In7", "bonds_angstrom": {"O115": 2.055, "O121": 2.138, "O84": 2.148, "O85": 2.157, "O202": 2.354}, "iao_charge": 1.27, "iao_charge_in_the_clean_stack": 1.23}, {"atom": "O88", "bonds_angstrom": {"In47": 2.094, "In34": 2.137, "In15": 2.187, "In46": 2.334}, "bond_angles_degrees": [90.0, 94.7, 98.4, 99.4, 121.9, 137.0], "iao_charge": -0.83, "iao_charge_in_the_clean_stack": -0.82}, {"atom": "In8", "bonds_angstrom": {"O79": 2.088, "O57": 2.089, "O112": 2.138, "O64": 2.16, "O115": 2.233}, "iao_charge": 1.24, "iao_charge_in_the_clean_stack": 1.21}], "new_bonds_angstrom": {"In2–O216": 2.24, "In5–O251": 2.28, "In7–O202": 2.35, "In8–O64": 2.16, "In11–O83": 2.27, "In12–O251": 2.18, "In17–O57": 2.28, "In24–O60": 2.27, "In35–O101": 2.4, "In38–O126": 2.26, "In38–O225": 2.33, "In46–O88": 2.33, "In48–O122": 2.27, "In49–O127": 2.26, "O61–O107": 1.41, "O61–Hf139": 2.28, "O107–O251": 1.42, "Hf138–O215": 2.64}, "broken_bonds_angstrom": {"In2–O79": 3.23, "In5–O61": 4.4, "In7–O61": 5.28, "In7–O88": 3.5, "In8–O96": 2.78, "In8–O239": 3.08, "In12–O107": 2.75, "In17–O126": 2.81, "In23–O127": 2.86, "In24–O61": 3.13, "In32–O83": 2.9, "In39–O109": 2.98, "In46–O225": 3.68, "O107–Hf139": 2.9, "O129–Hf147": 2.91}, "largest_move_of_a_host_atom_angstrom": {"within 5 Å": 3.0, "beyond": 0.82}, "included_correction_for_periodic_images_eV": 0.17, "near_atoms_angstrom": {"O90": [-0.16, 1.2], "In13": [-1.43, -0.38, 0.38], "O56": [-0.67, 0.11, 2.35], "O185": [-0.93, -2.35, 0.45], "In31": [1.09, -0.93, 2.16], "O217": [0.38, -1.36, -2.25], "In38": [1.81, 2.08, 0.47], "O173": [2.38, 1.03, -1.32], "In1": [-0.56, 2.5, -1.6], "In3": [0.95, -2.79, -0.84], "Hf146": [-1.08, 2.18, 1.97], "O237": [1.98, -2.31, 0.88], "O191": [2.49, 0.65, 1.89], "O84": [-2.93, -1.1, -0.97], "O60": [-2.95, 0.98, 1.15], "In30": [1.61, 0.09, -3.05], "O115": [-2.57, 1.81, -2.09], "In47": [-2.32, -3.13, -1.11], "In7": [-3.48, 0.06, -2.69], "In34": [-0.56, -1.94, -4.14], "O85": [-1.98, -0.35, -4.19], "O251": [4.29, -1.48, -1.13], "In5": [4.3, 0.72, -1.74], "O88": [-2.08, -3.1, -3.19], "O107": [4.67, -1.72, 0.22], "O202": [-4.86, 0.65, -0.88], "O57": [-1.36, 4.35, -2.14], "O128": [3.65, -0.29, -3.56], "Hf139": [3.23, -3.34, 2.15], "In4": [-0.82, 1.19, -5.16], "O61": [4.64, -3.12, 0.38], "In8": [-2.99, 3.67, -3.25], "In12": [4.35, -3.55, -1.81], "In46": [-0.68, -4.97, -3.25], "O112": [-4.2, 4.08, -1.54], "O79": [-2.33, 2.68, -4.97], "O121": [-4.68, -0.34, -4.41], "O239": [5.37, 2.1, -3.04], "In15": [-3.94, -4.08, -3.78], "O64": [-2.46, 5.47, -4.32], "In48": [-1.48, 4.35, -5.93], "O122": [-1.82, 3.1, -7.79], "O223": [5.44, 2.31, -6.5], "In2": [-4.17, 3.51, -7.48], "O67": [-3.03, 5.21, -7.05], "O54": [-4.01, 1.72, -8.59], "O73": [5.03, 4.88, -7.38], "O216": [-4.01, 4.34, -9.56]}}, "higher_forms_without_the_electronic_search": {"r²SCAN": [{"eV_higher": 0.08, "net_spin_moment_mu_B": 0, "new_bonds_angstrom": {"In2–O216": 2.34, "In3–O251": 2.34, "In5–O89": 2.21, "In5–O104": 2.29, "In7–O202": 2.45, "In8–O64": 2.18, "In12–O251": 2.32, "In13–O174": 2.42, "In16–O184": 2.27, "In17–O57": 2.36, "In23–O78": 2.31, "In30–O251": 2.36, "In38–O126": 2.16, "In38–O225": 2.21, "In46–O88": 2.39, "In48–O122": 2.39, "In49–O127": 2.31, "O61–Hf139": 2.2, "O107–O173": 1.48, "O107–O251": 1.42, "Hf138–O227": 2.42}, "broken_bonds_angstrom": {"In2–O79": 3.18, "In5–O61": 4.91, "In5–O128": 3.04, "In7–O61": 4.87, "In7–O88": 3.45, "In8–O96": 3.17, "In8–O239": 2.69, "In12–O107": 3.26, "In23–O111": 3.31, "In23–O127": 2.68, "In24–O107": 3.33, "In38–O173": 2.52, "In46–O225": 3.79, "O107–Hf139": 3.87, "Hf138–O184": 3.07}}, {"eV_higher": 0.5, "net_spin_moment_mu_B": 0, "new_bonds_angstrom": {"In2–O216": 2.4, "O61–O251": 1.45, "O107–O251": 1.46}, "broken_bonds_angstrom": {"In7–O61": 3.52, "In12–O107": 2.78, "In33–O184": 2.86}}, {"eV_higher": 0.61, "net_spin_moment_mu_B": 0, "new_bonds_angstrom": {"O107–O251": 1.46, "O237–O251": 1.45}, "broken_bonds_angstrom": {"In7–O61": 2.61}}, {"eV_higher": 1.01, "net_spin_moment_mu_B": 0, "new_bonds_angstrom": {"In3–O251": 2.15, "In13–O174": 2.45, "In31–O251": 2.18, "Hf139–O250": 2.32, "O220–O237": 1.46, "O237–O251": 1.44}, "broken_bonds_angstrom": {"In3–O237": 2.69, "In21–O220": 3.44, "In31–O237": 2.97, "O113–Hf142": 3.2, "Hf149–O224": 2.87}}]}}, {"charge": "+1", "formation_energy_eV": {"HSE06": -0.15, "HISS": -0.77, "r²SCAN": 0.51}, "in_HSE06": {"net_spin_moment_mu_B": 1, "atoms": [{"atom": "O251", "bonds_angstrom": {"O107": 1.302, "In24": 2.2, "Hf139": 2.279}, "bond_angles_degrees": [70.0, 109.6, 156.9], "iao_charge": -0.14}, {"atom": "O107", "bonds_angstrom": {"O251": 1.302, "Hf139": 2.204, "In12": 2.321}, "bond_angles_degrees": [76.3, 116.2, 138.9], "iao_charge": -0.18, "iao_charge_in_the_clean_stack": -0.81}, {"atom": "In7", "bonds_angstrom": {"O85": 2.116, "O84": 2.12, "O115": 2.154, "O88": 2.187, "O121": 2.206}, "iao_charge": 1.25, "iao_charge_in_the_clean_stack": 1.23}, {"atom": "O61", "bonds_angstrom": {"In5": 2.103, "In12": 2.105, "In24": 2.262}, "bond_angles_degrees": [94.0, 121.9, 129.5], "iao_charge": -0.84, "iao_charge_in_the_clean_stack": -0.83}, {"atom": "In24", "bonds_angstrom": {"O202": 2.061, "O84": 2.141, "O68": 2.195, "O251": 2.2, "O174": 2.245, "O61": 2.262}, "iao_charge": 1.21, "iao_charge_in_the_clean_stack": 1.22}], "new_bonds_angstrom": {"In24–O251": 2.2, "O107–O251": 1.3, "Hf139–O251": 2.28}, "broken_bonds_angstrom": {"In7–O61": 2.93, "In24–O107": 2.91}, "largest_move_of_a_host_atom_angstrom": {"within 5 Å": 0.53, "beyond": 0.29}, "hirshfeld_spins": {"O251": 0.49, "O107": 0.42}, "hyperfine_couplings_MHz": [{"atom": "O251", "isotope": "O-17", "isotropic": -50.2, "principal_values": [-235.4, 40.0, 44.7]}, {"atom": "O107", "isotope": "O-17", "isotropic": -42.8, "principal_values": [-204.1, 35.6, 40.3]}, {"atom": "In12", "isotope": "In-115", "isotropic": -50.9, "principal_values": [-55.5, -53.2, -44.1]}, {"atom": "O220", "isotope": "O-17", "isotropic": -2.8, "principal_values": [-10.3, 0.9, 1.0]}], "localised_orbitals": [{"eV": 2.25, "spin": "down", "filling": 0.0, "share_on_the_near_atoms": 0.95, "largest_shares": {"O251": 0.47, "O107": 0.4}}], "included_correction_for_periodic_images_eV": 0.04, "near_atoms_angstrom": {"O90": [-0.15, 1.3, -0.05], "In13": [-1.55, -0.27, 0.46], "O56": [-0.66, 0.22, 2.35], "O185": [-1.02, -2.26, 0.54], "In31": [1.03, -0.92, 2.14], "O217": [0.26, -1.35, -2.3], "In38": [1.92, 1.84, 0.31], "O173": [2.49, 0.79, -1.4], "In3": [0.84, -2.74, -0.87], "O237": [1.85, -2.33, 0.88], "Hf146": [-1.06, 2.31, 1.88], "O191": [2.49, 0.61, 1.87], "In1": [-0.74, 2.62, -1.67], "O84": [-3.05, -0.98, -0.79], "O60": [-2.9, 1.19, 1.23], "In30": [1.56, 0.04, -3.13], "O115": [-2.74, 1.55, -2.14], "In7": [-3.32, -0.41, -2.81], "O174": [-3.56, -2.07, 1.91], "O88": [-2.54, -2.43, -3.09], "O85": [-1.91, -0.21, -4.38], "In5": [4.45, 0.41, -1.86], "In24": [-4.76, -0.83, 0.48], "O251": [4.41, -1.93, 1.02], "Hf139": [3.08, -3.31, 2.26], "O202": [-5.33, 0.97, -0.36], "O107": [4.48, -3.15, 0.57], "O61": [5.3, -1.47, -1.48], "O68": [-5.27, 0.06, 2.42], "In12": [4.47, -3.39, -1.74], "O121": [-4.66, -0.54, -4.56]}}, "change of HSE06's formation energy in a cell of twice the area, eV": -0.08, "higher_forms_without_the_electronic_search": {"r²SCAN": [{"eV_higher": 0.24, "net_spin_moment_mu_B": 1, "new_bonds_angstrom": {"In3–O251": 2.21, "In31–O251": 2.18, "Hf139–O250": 2.34, "O237–O251": 1.42}, "broken_bonds_angstrom": {"In31–O237": 2.7}}, {"eV_higher": 0.58, "net_spin_moment_mu_B": 1, "new_bonds_angstrom": {"Hf139–O251": 2.3, "O237–O251": 1.41}}]}}, {"charge": "0", "formation_energy_eV": {"HSE06": 0.77, "HISS": 0.64, "r²SCAN": 0.66}, "in_HSE06": {"net_spin_moment_mu_B": 0, "atoms": [{"atom": "O251", "bonds_angstrom": {"O90": 1.451, "In13": 2.239, "In31": 2.347}, "bond_angles_degrees": [85.9, 106.1, 107.5], "iao_charge": -0.45}, {"atom": "In13", "bonds_angstrom": {"O60": 2.08, "O84": 2.083, "O185": 2.085, "O56": 2.165, "O251": 2.239, "O174": 2.273}, "iao_charge": 1.17, "iao_charge_in_the_clean_stack": 1.19}, {"atom": "O90", "bonds_angstrom": {"O251": 1.451, "In38": 2.169, "In1": 2.284, "Hf146": 2.354}, "bond_angles_degrees": [102.5, 102.7, 110.6, 112.7, 114.2, 114.5], "iao_charge": -0.43, "iao_charge_in_the_clean_stack": -0.81}], "new_bonds_angstrom": {"In13–O174": 2.27, "In13–O251": 2.24, "In31–O251": 2.35, "O90–O251": 1.45}, "broken_bonds_angstrom": {"In13–O90": 3.01}, "largest_move_of_a_host_atom_angstrom": {"within 5 Å": 0.5, "beyond": 0.13}, "included_correction_for_periodic_images_eV": 0.0, "near_atoms_angstrom": {"O251": [0.0, 0.0, 0.0], "O90": [0.12, 1.44, 0.09], "In13": [-1.94, -0.58, 0.96], "In31": [1.02, -0.85, 1.93], "O56": [-0.7, 0.28, 2.51], "O185": [-1.06, -2.44, 0.62], "In38": [2.26, 1.74, 0.17], "O217": [0.28, -1.49, -2.43], "In3": [0.81, -2.76, -0.89], "O173": [2.56, 0.66, -1.52], "O237": [1.9, -2.32, 0.8], "In1": [-0.78, 2.57, -1.68], "O191": [2.55, 0.63, 1.83], "Hf146": [-1.05, 2.34, 1.92], "O60": [-2.9, 1.23, 1.31], "O84": [-3.19, -1.11, -0.62], "In30": [1.53, -0.08, -3.2], "O174": [-3.41, -2.0, 1.96]}}, "higher_forms_without_the_electronic_search": {"r²SCAN": [{"eV_higher": 0.22, "net_spin_moment_mu_B": 0, "new_bonds_angstrom": {"In24–O251": 2.08, "O107–O251": 1.48, "Hf139–O251": 2.23}, "broken_bonds_angstrom": {"In24–O107": 2.77}}, {"eV_higher": 0.28, "net_spin_moment_mu_B": 0, "new_bonds_angstrom": {"In13–O174": 2.28, "In31–O251": 2.28, "In38–O251": 2.18, "O90–O251": 1.46}, "broken_bonds_angstrom": {"In38–O90": 3.14}}, {"eV_higher": 0.42, "net_spin_moment_mu_B": 0, "new_bonds_angstrom": {"In3–O251": 2.16, "In31–O251": 2.12, "Hf139–O250": 2.43, "O237–O251": 1.52}}, {"eV_higher": 0.53, "net_spin_moment_mu_B": 0, "new_bonds_angstrom": {"In3–O251": 2.08, "In13–O251": 2.4, "In29–O116": 2.46, "In31–O251": 2.05, "In38–O251": 2.24, "Hf139–O250": 2.07, "O220–O237": 1.53}, "broken_bonds_angstrom": {"In31–O237": 3.16, "Hf139–O224": 3.04, "Hf142–O250": 3.07}}, {"eV_higher": 0.81, "net_spin_moment_mu_B": 0, "new_bonds_angstrom": {"In3–O251": 2.1, "In31–O251": 2.08, "Hf139–O250": 2.63, "O237–O251": 1.47}, "broken_bonds_angstrom": {"In3–O237": 2.96, "In31–O237": 2.91}}, {"eV_higher": 0.85, "net_spin_moment_mu_B": 2, "new_bonds_angstrom": {"In3–O251": 2.11, "In13–O251": 2.16, "In16–O184": 2.39, "In29–O116": 2.42, "In31–O251": 2.17, "In34–O64": 2.36, "In38–O251": 2.48, "In51–O61": 2.34, "Hf138–O227": 2.49, "Hf139–O250": 2.27}, "broken_bonds_angstrom": {"In3–O185": 2.83, "In24–O61": 3.08, "In34–O86": 3.02, "In42–O81": 2.79, "In51–O83": 2.93, "Hf139–O224": 3.16, "Hf166–O197": 2.93}}, {"eV_higher": 1.49, "net_spin_moment_mu_B": 0, "new_bonds_angstrom": {"In3–O251": 2.21, "In5–O251": 2.16, "In12–O251": 2.24, "In30–O251": 2.34}, "broken_bonds_angstrom": {"In5–O239": 3.11}}]}}, {"charge": "−1", "formation_energy_eV": {"HSE06": 3.13, "HISS": 3.51, "r²SCAN": 1.89}, "in_HSE06": {"net_spin_moment_mu_B": 1, "atoms": [{"atom": "O251", "bonds_angstrom": {"In31": 2.099, "In3": 2.133, "In13": 2.145, "In38": 2.374}, "bond_angles_degrees": [89.1, 93.9, 102.4, 109.7, 110.1, 137.5], "iao_charge": -0.82}, {"atom": "O190", "bonds_angstrom": {"Hf149": 2.141, "Hf147": 2.152, "In31": 2.214}, "bond_angles_degrees": [94.7, 127.6, 137.2], "iao_charge": -0.43, "iao_charge_in_the_clean_stack": -0.75}, {"atom": "In3", "bonds_angstrom": {"O220": 2.086, "O251": 2.133, "O217": 2.154, "O237": 2.169, "O120": 2.196}, "iao_charge": 1.24, "iao_charge_in_the_clean_stack": 1.24}, {"atom": "O185", "bonds_angstrom": {"Hf147": 2.01, "In13": 2.085, "In47": 2.161}, "bond_angles_degrees": [102.0, 107.1, 129.0], "iao_charge": -0.8, "iao_charge_in_the_clean_stack": -0.82}, {"atom": "In24", "bonds_angstrom": {"O107": 2.088, "O202": 2.099, "O68": 2.163, "O84": 2.185, "O174": 2.23}, "iao_charge": 1.23, "iao_charge_in_the_clean_stack": 1.22}, {"atom": "O61", "bonds_angstrom": {"In5": 2.116, "In7": 2.234, "In51": 2.353, "In12": 2.38}, "bond_angles_degrees": [88.7, 95.5, 101.0, 102.6, 120.6, 139.6], "iao_charge": -0.83, "iao_charge_in_the_clean_stack": -0.83}, {"atom": "In34", "bonds_angstrom": {"O226": 2.06, "O88": 2.119, "O217": 2.134, "O85": 2.233, "O194": 2.305}, "iao_charge": 1.23, "iao_charge_in_the_clean_stack": 1.23}, {"atom": "O86", "bonds_angstrom": {"In52": 2.158, "In30": 2.166, "In4": 2.245}, "bond_angles_degrees": [95.7, 96.7, 110.2], "iao_charge": -0.84, "iao_charge_in_the_clean_stack": -0.83}], "new_bonds_angstrom": {"In3–O251": 2.13, "In13–O251": 2.15, "In31–O251": 2.1, "In38–O251": 2.37, "In51–O61": 2.35, "Hf138–O227": 2.58, "Hf139–O250": 2.3}, "broken_bonds_angstrom": {"In3–O185": 2.83, "In24–O61": 3.11, "In34–O86": 2.84, "In39–O109": 2.69, "In51–O83": 2.91, "Hf139–O224": 3.35, "Hf166–O197": 3.05, "Hf169–O183": 2.97}, "largest_move_of_a_host_atom_angstrom": {"within 5 Å": 0.67, "beyond": 0.56}, "hirshfeld_spins": {"O190": 0.74}, "hyperfine_couplings_MHz": [{"atom": "O190", "isotope": "O-17", "isotropic": -53.9, "principal_values": [-303.9, 70.3, 71.9]}, {"atom": "O129", "isotope": "O-17", "isotropic": -30.2, "principal_values": [-62.7, -14.3, -13.8]}, {"atom": "O203", "isotope": "O-17", "isotropic": -10.5, "principal_values": [-30.1, -0.9, -0.6]}, {"atom": "O218", "isotope": "O-17", "isotropic": -4.4, "principal_values": [-14.8, 0.8, 0.9]}], "localised_orbitals": [{"eV": 0.26, "spin": "up", "filling": 1.0, "share_on_the_near_atoms": 0.66, "largest_shares": {"O251": 0.25, "O90": 0.13, "O237": 0.12, "O91": 0.1}}, {"eV": 0.27, "spin": "down", "filling": 1.0, "share_on_the_near_atoms": 0.67, "largest_shares": {"O251": 0.25, "O237": 0.13, "O90": 0.13, "O91": 0.1}}, {"eV": 2.28, "spin": "down", "filling": 0.0, "share_on_the_near_atoms": 0.73, "largest_shares": {"O190": 0.68}}], "included_correction_for_periodic_images_eV": 0.03, "near_atoms_angstrom": {"O251": [0.69, -0.74, 0.03], "In13": [-1.38, -0.36, 0.45], "O90": [-0.21, 1.59, 0.02], "In38": [1.91, 1.3, 0.12], "O56": [-0.57, 0.21, 2.44], "In31": [1.18, -1.08, 2.04], "O185": [-1.37, -2.41, 0.81], "In3": [0.92, -2.68, -0.83], "O217": [0.23, -1.53, -2.52], "O173": [2.56, 0.69, -1.71], "Hf146": [-1.08, 2.32, 1.87], "In1": [-0.86, 2.63, -1.67], "O191": [2.7, 0.44, 1.83], "O60": [-2.86, 1.13, 1.26], "O84": [-3.13, -1.09, -0.63], "O237": [1.86, -2.82, 1.12], "In30": [1.49, -0.15, -3.32], "O190": [-0.1, -2.53, 3.13], "In47": [-2.56, -3.16, -0.83], "O120": [-0.69, -4.13, -1.19], "In7": [-3.47, -0.62, -2.75], "Hf147": [-1.94, -3.41, 2.46], "O88": [-2.65, -2.59, -2.96], "O85": [-1.99, -0.36, -4.35], "In34": [-0.92, -2.31, -4.14], "O220": [2.46, -4.0, -1.3], "In5": [4.52, 0.31, -2.07], "O174": [-3.81, -2.37, 2.17], "In24": [-4.9, -1.14, 0.65], "O107": [4.68, -2.62, 0.28], "In4": [-0.82, 1.19, -5.21], "O86": [0.78, -0.38, -5.35], "O202": [-5.4, 0.63, -0.36], "O226": [0.58, -3.72, -4.1], "Hf149": [1.29, -2.81, 4.74], "O68": [-5.24, 2.47], "In12": [4.57, -3.57, -1.59], "O61": [-5.48, -1.53, -2.37], "In51": [4.79, -2.08, -4.54], "O194": [-1.76, -2.45, -6.28], "In52": [2.06, 0.68, -6.72]}}, "change of HSE06's formation energy in a cell of twice the area, eV": 0.21, "higher_forms_without_the_electronic_search": {"r²SCAN": [{"eV_higher": 0.05, "net_spin_moment_mu_B": 1, "new_bonds_angstrom": {"In3–O251": 2.29, "In13–O251": 2.24, "In31–O251": 2.13, "In38–O251": 2.43, "Hf139–O250": 2.32}, "broken_bonds_angstrom": {"Hf139–O224": 3.05}}, {"eV_higher": 0.14, "net_spin_moment_mu_B": 1, "new_bonds_angstrom": {"In3–O251": 2.23, "In5–O251": 2.22, "In30–O251": 2.24}, "broken_bonds_angstrom": {"In5–O239": 2.71}}]}}, {"charge": "−2", "formation_energy_eV": {"HSE06": 4.27, "HISS": 5.14, "r²SCAN": 2.41}, "in_HSE06": {"net_spin_moment_mu_B": 0, "atoms": [{"atom": "O251", "bonds_angstrom": {"In31": 2.098, "In3": 2.137, "In13": 2.143, "In38": 2.376}, "bond_angles_degrees": [89.6, 93.6, 101.3, 109.1, 111.2, 137.2], "iao_charge": -0.82}, {"atom": "In3", "bonds_angstrom": {"O220": 2.091, "O251": 2.137, "O237": 2.149, "O217": 2.157, "O120": 2.193}, "iao_charge": 1.24, "iao_charge_in_the_clean_stack": 1.24}, {"atom": "O185", "bonds_angstrom": {"Hf147": 2.0, "In13": 2.089, "In47": 2.16}, "bond_angles_degrees": [102.1, 111.7, 125.2], "iao_charge": -0.79, "iao_charge_in_the_clean_stack": -0.82}, {"atom": "In24", "bonds_angstrom": {"O107": 2.086, "O202": 2.111, "O68": 2.161, "O84": 2.189, "O174": 2.229}, "iao_charge": 1.22, "iao_charge_in_the_clean_stack": 1.22}, {"atom": "O61", "bonds_angstrom": {"In5": 2.116, "In7": 2.229, "In51": 2.318, "In12": 2.405}, "bond_angles_degrees": [89.0, 95.8, 101.8, 103.6, 120.1, 138.9], "iao_charge": -0.83, "iao_charge_in_the_clean_stack": -0.83}, {"atom": "In34", "bonds_angstrom": {"O226": 2.057, "O88": 2.111, "O217": 2.129, "O85": 2.236, "O194": 2.308}, "iao_charge": 1.23, "iao_charge_in_the_clean_stack": 1.23}, {"atom": "O86", "bonds_angstrom": {"In52": 2.153, "In30": 2.181, "In4": 2.247}, "bond_angles_degrees": [95.1, 97.0, 109.9], "iao_charge": -0.84, "iao_charge_in_the_clean_stack": -0.83}, {"atom": "In39", "bonds_angstrom": {"O226": 2.022, "O117": 2.108, "O58": 2.165, "O125": 2.247, "O97": 2.279}, "iao_charge": 1.25, "iao_charge_in_the_clean_stack": 1.26}], "new_bonds_angstrom": {"In3–O251": 2.14, "In13–O251": 2.14, "In31–O251": 2.1, "In38–O251": 2.38, "In51–O61": 2.32, "Hf138–O227": 2.59, "Hf139–O250": 2.27, "Hf169–O218": 2.82}, "broken_bonds_angstrom": {"In3–O185": 2.84, "In24–O61": 3.16, "In34–O86": 2.87, "In39–O109": 2.71, "In51–O83": 2.94, "Hf139–O224": 3.32, "Hf166–O197": 2.95, "Hf169–O183": 2.96}, "largest_move_of_a_host_atom_angstrom": {"within 5 Å": 0.65, "beyond": 0.53}, "localised_orbitals": [{"eV": 0.44, "spin": "both", "filling": 1.0, "share_on_the_near_atoms": 0.65, "largest_shares": {"O251": 0.22, "O237": 0.11, "O90": 0.11, "O190": 0.08}}], "included_correction_for_periodic_images_eV": 0.15, "near_atoms_angstrom": {"O251": [0.68, -0.76], "In13": [-1.38, -0.37, 0.46], "O90": [-0.22, 1.57], "In38": [1.9, 1.28, 0.12], "O56": [-0.58, 0.24, 2.42], "In31": [1.18, -1.14, 2.02], "O185": [-1.34, -2.43, 0.81], "In3": [0.94, -2.69, -0.86], "O217": [0.23, -1.54, -2.54], "O173": [2.55, 0.68, -1.71], "Hf146": [-1.08, 2.3, 1.86], "In1": [-0.87, 2.62, -1.67], "O191": [2.67, 0.42, 1.83], "O60": [-2.88, 1.13, 1.26], "O84": [-3.12, -1.11, -0.62], "O237": [1.97, -2.81, 1.02], "In30": [1.49, -0.16, -3.33], "In47": [-2.56, -3.19, -0.8], "O120": [-0.68, -4.13, -1.19], "In7": [-3.48, -0.64, -2.73], "Hf147": [-1.78, -3.31, 2.55], "O88": [-2.66, -2.6, -2.95], "O85": [-1.99, -0.37, -4.35], "In34": [-0.94, -2.33, -4.14], "O174": [-3.72, -2.33, 2.2], "O220": [2.44, -4.04, -1.41], "In5": [4.52, 0.3, -2.06], "In24": [-4.88, -1.16, 0.69], "In4": [-0.83, 1.18, -5.21], "O202": [-5.38, 0.59, -0.37], "O107": [4.73, -2.67, 0.29], "O86": [0.77, -0.39, -5.38], "O226": [0.58, -3.73, -4.11], "O68": [-5.25, 2.47], "In12": [4.56, -3.59, -1.59], "O61": [-5.49, -1.53, -2.39], "O97": [0.42, 4.65, -4.56], "In51": [4.79, -2.09, -4.52], "O194": [-1.76, -2.45, -6.29], "In52": [2.06, 0.69, -6.72], "In39": [1.43, -4.66, -5.7], "O58": [1.15, -3.22, -7.3], "O117": [3.05, 5.0, -5.6], "O125": [0.06, 5.3, -7.15]}}, "higher_forms_without_the_electronic_search": {"r²SCAN": [{"eV_higher": 0.23, "net_spin_moment_mu_B": 0, "new_bonds_angstrom": {"In3–O251": 2.17, "In5–O251": 2.15, "In12–O251": 2.23, "In30–O251": 2.27, "In33–O80": 2.45}, "broken_bonds_angstrom": {"In5–O239": 3.08, "In12–O87": 2.83, "In37–O80": 2.76}}, {"eV_higher": 0.28, "net_spin_moment_mu_B": 0, "new_bonds_angstrom": {"In3–O251": 2.32, "In5–O251": 2.19, "In20–O173": 2.27, "In30–O251": 2.26, "In33–O80": 2.47, "In38–O251": 2.26, "In51–O61": 2.38, "Hf139–O220": 2.75, "Hf139–O250": 2.53, "Hf169–O218": 2.77}, "broken_bonds_angstrom": {"In3–O185": 2.65, "In5–O239": 2.68, "In20–O117": 3.03, "In24–O61": 3.13, "In51–O83": 2.77, "Hf139–O224": 3.32, "Hf166–O197": 3.0, "Hf169–O183": 3.1}}, {"eV_higher": 0.33, "net_spin_moment_mu_B": 0, "new_bonds_angstrom": {"In3–O251": 2.2, "In13–O251": 2.35, "In16–O184": 2.47, "In31–O251": 2.03, "In38–O251": 2.17, "In51–O61": 2.36, "Hf138–O227": 2.54, "Hf139–O250": 2.18, "Hf142–O191": 2.33}, "broken_bonds_angstrom": {"In3–O185": 2.74, "In24–O61": 3.11, "In31–O191": 3.12, "In34–O86": 2.83, "In51–O83": 2.91, "Hf139–O224": 3.16, "Hf142–O250": 3.43, "Hf166–O197": 2.97}}]}}], "to_add_to_HSE06's_formation_energies_eV": {"with O from amorphous In₂O₃ that is in equilibrium with the element In": 2.47}, "agreement_of_the_functionals": {"formation_energies_of_one_sign": "3 of 5"}, "run_times": ["r²SCAN relaxation in our DFT code, 43 runs (250 to 251 atoms): 114 to 1,758 s each on 16 vCPUs (AMD EPYC, AMD EPYC 9755, Intel Xeon, Intel Xeon 6975P-C).", "search of the defect's forms with the learned potential PET-MAD, 2 runs (251 atoms): 317 to 359 s each on 16 vCPUs (Intel Xeon).", "r²SCAN single point with a search for lower states in our DFT code, 6 runs (250 to 251 atoms): 163 to 618 s each on 32 vCPUs (AMD EPYC, Intel Xeon).", "r²SCAN rough single points on the proposed forms in our DFT code, 7 runs (251 atoms): 202 to 331 s each on 16 vCPUs (AMD EPYC, Intel Xeon, Intel Xeon 6975P-C).", "r²SCAN relaxation in our DFT code, 4 runs (251 atoms): 22 to 35 s each on one H100.", "relaxations with a learned potential, and not DFT, 10 runs (251 atoms): 8 to 24 s each on one shared H100.", "HSE06 relaxation in our DFT code (250 atoms): 29 s on one H200.", "HSE06 single point with a search for lower states in our DFT code (250 atoms): 55 s on one H200.", "HSE06 relaxation in our DFT code, 6 runs (251 atoms): 327 to 1,385 s each on 32 vCPUs (AMD EPYC).", "HSE06 single point with a search for lower states in our DFT code, 9 runs (251 atoms): 1,278 to 9,821 s each on 32 vCPUs (AMD EPYC, Intel Xeon).", "HISS single point with a search for lower states in our DFT code, 5 runs (251 atoms): 1,331 to 3,159 s each on 32 vCPUs (AMD EPYC, Intel Xeon).", "HISS single point with a search for lower states in our DFT code (250 atoms): 83 s on one H200.", "TASK single point with a search for lower states in our DFT code, 6 runs (250 to 251 atoms): 154 to 295 s each on 32 vCPUs (AMD EPYC, Intel Xeon).", "HSE06 relaxation in our DFT code (500 atoms): 877 s on 60 vCPUs (Intel Xeon).", "HSE06 relaxation in our DFT code, 5 runs (501 atoms): 70 to 194 s each on one H100."]}